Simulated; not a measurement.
{"material": "amorphous SiO₂/largely crystalline HfO₂ with an oxide layer of 75% Lu and 25% Ti", "family": "dipole layers between amorphous silica and largely crystalline hafnia", "design": {"dopant": "Lu", "codopant": "Ti", "share": 25}, "added_cations_1e14_per_cm2": {"Lu": 5.44, "Ti": 1.81}, "method": "Learned potentials made this structure. NEP89 quenched the two films, and PET-MAD relaxed them, and then, with every mass set to 25 u, melted the middle of the stack at 5000 K, held it at 3200 K for 4.5 ps, cooled it to 1400 K in 9 ps and then to 100 K, and relaxed it. r²SCAN at 500 eV (PAW, Γ point, dipole correction) then relaxed it for up to 12 steps, towards 0.12 eV/Å. Atoms tagged 0 stayed where the potentials put them, and those tagged 2 moved as one body. The undoped stacks' and crystalline oxides' values were calculated beforehand in the DFT code, with the same PAW files. A threshold shift is the vacuum step of a blank, which is the same stack with a layer of HfO₂, less this stack's.", "check_against_measurements": "This method missed its check: for six elements, differences between mean shifts were 0.32 V off, where 0.25 was allowed and predicting no change gives 0.44. That supports a large change's direction, and not its size. The other quantities are unchecked. No measured shift was compared for Lu. Measured with Ti alone, in other stacks: about +0.25 V for 1 nm of its oxide (Maeng et al., Applied Physics Letters 96, 082905, 2010).", "limits": "There is no silicon channel, gate metal or fixed charge, and the layer was put at the interface by hand. The potentials have no explicit long-range electrostatics. PET-MAD's energies favour large dipoles more than r²SCAN's do, so it probably exaggerates differences between layers. The slab's free faces can set its gap. The melt's height is fixed by an assumed volume for each oxide, which the added thickness mostly repeats.", "note": "This is one small glass. Its step scatters from glass to glass by 0.6 to 1.2 V, depending on the layer, so only the mean of many is a prediction. A state's shares are as the DFT code divides it among the atoms, and another division would give other shares.", "zero_of_the_shifts": "The blank only adds HfO₂ to HfO₂, which should shift nothing, yet its vacuum step lies 0.26 ± 0.05 V from that of the stack with no layer, for an unknown cause. So the zero of these shifts is unsure by about that much, and those from the blank were mostly more negative than the measured ones. This layer's mean shift is negative from the blank and positive from the stack with no layer, so the calculation doesn't show which way it moves a threshold.", "threshold_shift_of_all_cells_V": {"mean": -0.221, "standard_error": 0.071, "cells": 128, "mean_from_the_stack_with_no_layer": 0.044}, "r2SCAN": {"vacuum_step_hafnia_less_silica_eV": -0.812, "slab_gap_eV": 3.859, "highest_filled_state_shares": {"Si": 0.0, "O": 0.95, "Hf": 0.03, "Lu": 0.0, "Ti": 0.01}, "lowest_empty_state_shares": {"Si": 0.0, "O": 0.37, "Hf": 0.37, "Lu": 0.0, "Ti": 0.26}, "threshold_shift_V": -1.209, "largest_force_left_eV_per_angstrom": 0.515, "dopants": {"Lu": {"effective_coordination_number": 4.88, "oxygen_bond_angstrom": 2.182, "share_of_its_oxygens_on_Si": 0.39, "share_of_its_oxygens_on_Hf": 0.65}, "Ti": {"effective_coordination_number": 4.01, "oxygen_bond_angstrom": 1.847, "share_of_its_oxygens_on_Si": 0.11, "share_of_its_oxygens_on_Hf": 0.67}}, "Si_O_Si_bridges": 40, "oxygens_on_one_Si": 15, "O_O_bonds": 0}, "structure_from_the_learned_potentials": {"cell_angstrom": [10.5, 10.5, 29.0], "elements": "Si O O Si O O Si O O O O O O O O O O O Si Si O Si O O O O Si Si O O Si O O Si Si O Si O Si Si O O O O Si Si O O O O O O O Si Si O O O Si Si Si O O Si O O O Si O O O Si O Hf Hf O Hf O O O Hf O O Hf O O O O O O Hf Hf Hf O O O O Hf O Hf Hf O O Hf Hf O O Hf O Hf Hf O Hf O Hf O Hf O O O O O Hf O O Hf O O O Hf O O O O O O O O O O O Hf O Hf O Lu O O O O O Lu O O Lu O Lu Lu O Ti O Ti O O Lu", "tags": "110110010111001001101111011001000100010100000111100100100011011010001010111222122112212221121211222211121221122221121111221122121121211221221112111111111111111111111", "positions_angstrom": [[2.752, 9.563, 11.007], [3.374, 6.558, 9.898], [6.627, 9.704, 5.419], [1.908, 1.648, 12.111], [6.742, 8.437, 10.534], [6.718, 4.893, 7.613], [4.509, 2.993, 8.326], [5.876, 2.95, 9.179], [7.6, 8.615, 7.71], [3.0, 2.672, 12.712], [4.083, 5.933, 12.563], [7.306, 0.207, 9.356], [5.556, 5.339, 5.275], [1.045, 4.351, 5.936], [3.944, 9.813, 9.911], [8.348, 3.036, 8.276], [1.243, 9.675, 5.55], [7.656, 4.538, 10.245], [0.094, 6.682, 11.71], [0.204, 8.68, 6.326], [3.062, 8.216, 11.805], [8.763, 0.496, 10.03], [2.683, 0.217, 12.123], [0.116, 7.185, 10.113], [4.457, 6.346, 7.395], [9.985, 1.21, 9.304], [3.097, 6.621, 11.511], [7.862, 9.688, 6.495], [9.864, 2.401, 6.239], [9.424, 5.591, 11.899], [4.021, 10.445, 8.435], [7.293, 3.114, 5.827], [2.915, 6.08, 5.302], [0.412, 2.514, 9.668], [3.371, 5.82, 8.458], [4.822, 3.277, 6.746], [7.117, 3.914, 8.856], [5.416, 8.916, 13.87], [1.555, 5.878, 6.192], [8.837, 4.187, 11.351], [3.652, 4.265, 8.875], [3.831, 10.454, 5.315], [1.917, 5.953, 7.773], [3.85, 1.557, 8.525], [6.113, 4.17, 6.274], [3.801, 3.293, 16.945], [0.558, 1.673, 12.964], [3.374, 4.83, 17.357], [8.519, 0.759, 11.544], [1.891, 1.73, 6.168], [5.171, 9.845, 7.454], [1.655, 2.013, 10.549], [8.015, 0.734, 6.984], [0.844, 2.901, 6.672], [1.25, 9.537, 16.11], [9.223, 9.119, 5.817], [2.683, 10.059, 7.6], [0.941, 3.118, 8.286], [0.185, 8.664, 9.508], [7.446, 9.058, 9.283], [2.395, 0.167, 6.113], [1.606, 5.974, 11.907], [9.16, 9.318, 9.818], [8.362, 2.306, 6.805], [1.316, 9.522, 10.245], [4.749, 7.971, 5.396], [0.517, 7.113, 5.934], [4.431, 6.442, 5.781], [1.004, 7.912, 15.777], [0.293, 8.938, 7.933], [10.078, 3.575, 10.494], [5.069, 9.499, 5.854], [8.525, 6.049, 18.926], [8.952, 2.272, 19.399], [1.651, 2.402, 19.478], [3.74, 9.209, 21.905], [4.857, 7.46, 22.194], [6.222, 0.458, 23.666], [3.24, 6.184, 15.101], [3.738, 5.714, 21.906], [4.855, 0.459, 22.191], [5.494, 3.633, 13.611], [5.188, 10.47, 17.402], [7.521, 9.203, 23.295], [3.74, 2.212, 21.904], [3.475, 8.938, 18.953], [8.99, 5.706, 21.906], [6.266, 2.204, 21.708], [8.665, 0.453, 23.717], [5.882, 5.838, 18.083], [9.148, 1.44, 13.427], [2.272, 9.208, 23.299], [4.697, 9.992, 15.508], [3.416, 3.961, 23.718], [4.973, 8.107, 16.455], [2.062, 6.758, 18.588], [8.665, 3.952, 23.716], [4.855, 3.962, 22.192], [8.67, 7.455, 23.723], [7.517, 2.203, 23.292], [3.708, 5.614, 19.231], [6.888, 8.664, 18.795], [0.126, 10.283, 15.222], [2.27, 2.21, 23.294], [7.302, 10.073, 19.977], [0.974, 3.96, 23.668], [8.992, 9.203, 21.905], [1.594, 9.097, 19.467], [4.916, 4.038, 20.012], [10.109, 7.455, 22.197], [10.105, 3.955, 22.193], [1.021, 9.198, 21.715], [7.52, 5.704, 23.295], [0.071, 2.294, 18.14], [5.626, 2.233, 19.055], [3.421, 7.462, 23.725], [6.835, 5.475, 19.724], [7.366, 1.184, 18.649], [5.434, 3.025, 17.127], [2.133, 4.399, 19.772], [6.268, 9.201, 21.711], [6.228, 7.455, 23.668], [1.749, 6.161, 16.432], [10.099, 3.848, 20.125], [6.224, 3.958, 23.666], [2.269, 5.71, 23.298], [8.448, 7.555, 15.879], [1.016, 2.203, 21.71], [7.311, 3.508, 19.478], [0.336, 5.724, 19.435], [6.268, 5.705, 21.71], [0.059, 7.607, 20.085], [1.018, 5.704, 21.712], [8.314, 4.339, 16.666], [0.992, 4.768, 15.103], [3.416, 0.461, 23.716], [8.989, 2.202, 21.902], [10.339, 7.879, 12.705], [0.978, 7.454, 23.673], [0.974, 0.46, 23.667], [8.709, 2.338, 15.115], [7.604, 6.173, 16.881], [5.451, 1.22, 14.787], [10.106, 0.454, 22.193], [2.752, 9.967, 15.65], [2.744, 4.51, 13.896], [1.821, 0.525, 19.922], [5.405, 0.46, 20.093], [0.963, 9.624, 17.702], [9.246, 0.434, 20.154], [6.428, 5.56, 15.334], [6.623, 9.841, 12.327], [5.602, 1.109, 12.043], [3.348, 2.357, 18.267], [10.164, 3.508, 16.264], [8.462, 3.21, 12.558], [5.07, 6.852, 14.435], [9.542, 8.615, 14.508], [8.227, 10.132, 13.73], [5.071, 8.817, 18.159], [3.269, 3.042, 15.471], [4.8, 2.076, 13.278], [4.916, 7.031, 20.084], [0.296, 5.185, 17.53], [6.768, 3.392, 15.367]]}, "structure_after_r2SCAN": {"cell_angstrom": [10.5, 10.5, 29.0], "elements": "Si O O Si O O Si O O O O O O O O O O O Si Si O Si O O O O Si Si O O Si O O Si Si O Si O Si Si O O O O Si Si O O O O O O O Si Si O O O Si Si Si O O Si O O O Si O O O Si O Hf Hf O Hf O O O Hf O O Hf O O O O O O Hf Hf Hf O O O O Hf O Hf Hf O O Hf Hf O O Hf O Hf Hf O Hf O Hf O Hf O O O O O Hf O O Hf O O O Hf O O O O O O O O O O O Hf O Hf O Lu O O O O O Lu O O Lu O Lu Lu O Ti O Ti O O Lu", "tags": "110110010111001001101111011001000100010100000111100100100011011010001010111222122112212221121211222211121221122221121111221122121121211221221112111111111111111111111", "positions_angstrom": [[2.719, 9.648, 11.031], [3.352, 6.592, 9.883], [6.627, 9.704, 5.419], [1.937, 1.816, 12.136], [6.742, 8.417, 10.5], [6.718, 4.893, 7.613], [4.509, 2.993, 8.326], [5.876, 2.95, 9.175], [7.6, 8.615, 7.71], [3.111, 2.85, 12.612], [4.072, 5.974, 12.524], [7.383, 0.215, 9.442], [5.556, 5.339, 5.275], [1.045, 4.351, 5.936], [3.923, 9.868, 9.937], [8.348, 3.036, 8.276], [1.243, 9.675, 5.55], [7.658, 4.573, 10.22], [0.063, 6.711, 11.648], [0.204, 8.68, 6.326], [3.036, 8.282, 11.805], [8.876, 0.454, 10.058], [2.574, 0.299, 12.159], [0.168, 7.134, 10.035], [4.457, 6.346, 7.395], [10.014, 1.213, 9.246], [3.096, 6.692, 11.491], [7.862, 9.688, 6.495], [9.864, 2.401, 6.239], [9.422, 5.608, 11.88], [4.021, 10.445, 8.435], [7.293, 3.114, 5.827], [2.915, 6.08, 5.302], [0.409, 2.524, 9.66], [3.371, 5.82, 8.458], [4.822, 3.277, 6.746], [7.117, 3.914, 8.856], [5.286, 9.025, 13.804], [1.555, 5.878, 6.192], [8.853, 4.2, 11.296], [3.652, 4.265, 8.875], [3.831, 10.454, 5.315], [1.917, 5.953, 7.773], [3.85, 1.557, 8.525], [6.113, 4.17, 6.274], [3.358, 3.884, 16.903], [0.653, 2.138, 13.055], [3.027, 5.477, 17.262], [8.881, 0.661, 11.59], [1.891, 1.73, 6.168], [5.171, 9.845, 7.454], [1.65, 2.043, 10.552], [8.015, 0.734, 6.984], [0.844, 2.901, 6.672], [1.04, 10.081, 15.817], [9.223, 9.119, 5.817], [2.683, 10.059, 7.6], [0.941, 3.118, 8.286], [0.211, 8.637, 9.495], [7.489, 9.063, 9.29], [2.395, 0.167, 6.113], [1.588, 6.047, 11.928], [9.19, 9.267, 9.8], [8.362, 2.306, 6.805], [1.307, 9.535, 10.233], [4.749, 7.971, 5.396], [0.517, 7.113, 5.934], [4.431, 6.442, 5.781], [0.838, 8.444, 15.514], [0.293, 8.938, 7.933], [10.109, 3.664, 10.409], [5.069, 9.499, 5.854], [8.274, 6.695, 18.682], [8.439, 3.218, 18.823], [1.196, 3.096, 19.391], [3.236, 10.054, 21.634], [4.353, 8.305, 21.922], [5.718, 1.302, 23.395], [2.953, 6.374, 14.842], [3.234, 6.559, 21.634], [4.351, 1.304, 21.92], [5.826, 3.685, 13.383], [5.151, 10.584, 17.131], [7.017, 10.048, 23.023], [3.236, 3.056, 21.632], [3.096, 9.523, 18.652], [8.486, 6.551, 21.634], [5.762, 3.048, 21.436], [8.161, 1.298, 23.445], [5.84, 6.712, 17.654], [9.22, 1.483, 13.474], [1.768, 10.052, 23.027], [4.473, 10.216, 15.303], [2.912, 4.806, 23.446], [4.331, 8.34, 16.27], [1.554, 7.427, 18.242], [8.161, 4.797, 23.444], [4.351, 4.807, 21.92], [8.166, 8.3, 23.451], [7.013, 3.047, 23.021], [3.072, 6.323, 19.104], [6.542, 9.163, 18.875], [-0.079, 10.694, 14.802], [1.765, 3.054, 23.022], [6.814, 10.897, 19.64], [0.469, 4.805, 23.396], [8.488, 10.048, 21.634], [1.213, 9.815, 19.157], [4.454, 4.948, 19.79], [9.605, 8.3, 21.926], [9.601, 4.799, 21.921], [0.516, 10.043, 21.443], [7.016, 6.549, 23.023], [-0.144, 2.922, 17.933], [5.195, 3.12, 19.028], [2.917, 8.307, 23.453], [6.44, 6.499, 19.469], [6.801, 2.045, 18.342], [4.975, 3.616, 16.989], [1.611, 5.148, 19.63], [5.764, 10.046, 21.439], [5.724, 8.3, 23.396], [1.454, 6.644, 16.151], [9.628, 4.598, 19.834], [5.719, 4.803, 23.394], [1.765, 6.555, 23.026], [8.326, 7.59, 15.546], [0.512, 3.048, 21.438], [6.85, 4.456, 19.349], [-0.171, 6.476, 19.109], [5.763, 6.55, 21.438], [-0.342, 8.39, 19.793], [0.514, 6.548, 21.44], [8.147, 4.273, 16.93], [0.584, 5.308, 14.789], [2.912, 1.306, 23.445], [8.485, 3.047, 21.63], [10.241, 8.002, 12.512], [0.474, 8.299, 23.402], [0.47, 1.304, 23.396], [8.618, 2.617, 15.0], [7.582, 6.265, 16.686], [5.2, 1.527, 14.679], [9.602, 1.299, 21.921], [2.542, 10.501, 15.428], [2.342, 4.719, 13.708], [1.429, 1.197, 19.69], [4.918, 1.295, 19.859], [0.598, 10.288, 17.356], [8.7, 1.365, 19.826], [6.34, 5.576, 15.249], [6.567, 9.831, 12.281], [5.659, 1.104, 11.868], [2.987, 3.087, 18.311], [10.075, 3.844, 16.03], [8.509, 3.144, 12.416], [4.903, 6.965, 14.468], [9.448, 8.757, 14.296], [8.044, 10.264, 13.731], [4.728, 9.018, 17.977], [2.609, 3.524, 15.551], [4.933, 2.272, 12.991], [4.525, 7.72, 19.705], [-0.136, 5.783, 17.19], [6.544, 3.379, 15.378]]}, "run_times": ["melt and quench of 2 cells with the learned potential PET-MAD, 64 runs (165 atoms): 2,186 to 5,502 s each on 4 vCPUs (AMD EPYC, Intel Xeon).", "r²SCAN relaxation, 128 runs (165 atoms): 105 to 862 s each on 16 vCPUs (AMD EPYC, Intel Xeon).", "HSE06 single point, 4 runs (165 atoms): 472 to 562 s each on 16 vCPUs (AMD EPYC)."]}